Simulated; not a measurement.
{"formula": "Nb5Ag", "space_group": "Cmmm", "property": "relaxed structure and formation energy", "method": {"name": "r²SCAN", "program": "dft", "known_error": "On alloys and other crystals with few anions or none in our tests, it missed measured formation enthalpies by 0.05 eV per atom and volumes by 1.5% on average. Its competing phases and elements may have used any of our builds. Put on one zero, their energies agreed within 0.13 meV per atom in nine of ten, but about one magnetic run in fifty ended in another state."}, "notes": ["A learned potential took the relaxation's first steps, and DFT finished it. No distortion of lower symmetry was looked for, except any that an order of spins or orbitals brings, so the crystal may be unstable against one.", "The hull is built from a list of measured and predicted phases of these elements, in the same method. Most of those were relaxed by a learned potential and then loosely by DFT, which in a few left the potential's cell as it was.", "In our tests the cohesive energies of 22 transition metals missed by 0.4 eV per atom on average, and a compound carries its elements' errors in proportion.", "The states at the Fermi level are averaged over about 0.1 eV.", "A label such as Nb1 counts that element's sites, in the structure's order.", "The formation energy is relative to bcc Nb and fcc Ag.", "Our list of phases has no other structure of this formula, so none was compared."], "structure": {"cell": {"a": 4.683, "b": 13.54, "c": 3.377}, "sites": [["Nb", "2a", 0, 0, 0], ["Nb", "4i", 0, 0.3266, 0], ["Nb", "4j", 0, 0.1627, 0.5], ["Ag", "2c", 0.5, 0, 0.5]], "relaxed_in": "r²SCAN", "before_relaxation": {"source": "a calculated one from the Alexandria database", "space_group": "Cmmm", "cell": {"a": 4.709, "b": 13.672, "c": 3.384}, "sites": [["Nb", "2a", 0, 0, 0], ["Nb", "4i", 0, 0.3265, 0], ["Nb", "4j", 0, 0.163, 0.5], ["Ag", "2c", 0.5, 0, 0.5]]}}, "values": {"formation_energy_eV_per_atom": 0.125, "energy_above_hull_meV_per_atom": 125, "cohesive_energy_eV_per_atom": 5.71, "band_gap_eV": 0.0, "states_at_fermi_level_per_eV_per_atom": 0.89, "unenhanced_sommerfeld_coefficient_mJ_per_K2_per_mol_of_atoms": 2.1, "density_g_per_cm3": 8.88, "volume_Å3_per_atom": 17.84, "magnetic_order": "none", "dimensions_of_bonding": 3, "is_polar": false, "nearest_neighbours_Å": {"Nb–Nb": 2.78, "Nb–Ag": 2.89}, "neighbours": {"Nb1": "10 Nb (4 at 2.78, 4 at 3.32 and 2 at 3.38 Å) and 4 Ag at 2.89 Å", "Nb2": "12 Nb at 2.79 to 3.38 Å and 2 Ag at 2.89 Å", "Nb3": "12 Nb (8 at 2.78 to 2.89 and 4 at 3.33 to 3.38 Å) and 2 Ag at 3.21 Å", "Ag": "12 Nb (8 at 2.89 and 4 at 3.21 Å) and 2 Ag at 3.38 Å"}, "lowest_mixture_of_other_formulas": [{"formula": "Nb", "share_of_atoms": 0.833}, {"formula": "Ag", "share_of_atoms": 0.167}], "energy_above_that_mixture_meV_per_atom": 125}, "notes_on_the_results": {"notes": ["No lower state came from starting with parallel or opposed spins."]}, "run_times": {"relaxation_and_ground_state": ["The learned potential PET-MAD, first guess at the structure, which DFT may not use (6 atoms): 13 s on 4 vCPUs (AMD EPYC).", "r²SCAN single point, 15 runs: from 9 s (6 atoms, 336 k-points, light settings) to 33 s (12 atoms, 160 k-points, spin-polarised, light settings) on 4 vCPUs, summing to 4.2 min.", "r²SCAN single point, 2 runs (12 atoms, spin-polarised, light settings): 14 s (168 k-points) and 16 s (192 k-points) on 16 vCPUs (Intel Xeon).", "r²SCAN relaxation (6 atoms, 336 k-points, 6 steps): 21 s on 4 vCPUs (Intel Xeon).", "r²SCAN relaxation (6 atoms, 864 k-points, 5 steps): 9 s on 16 vCPUs (Intel Xeon).", "r²SCAN single point with band energies (6 atoms, 384 k-points, bands at 358 k-points): 7 s on 16 vCPUs (Intel Xeon).", "Together these used 31 vCPU-minutes."]}}